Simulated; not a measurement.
{"formula": "Li2ThTe3", "space_group": "C2/m", "property": "relaxed structure and formation energy", "method": {"name": "r²SCAN+rVV10", "program": "our DFT code"}, "notes": ["A learned potential took the relaxation's first steps, and DFT finished it. No distortion of lower symmetry was looked for, except any that an order of spins or orbitals brings, so the crystal may be unstable against one.", "The values with spin–orbit coupling rest on a further run, with no atom moved. All the others leave it out. In our tests on ThN and ThTe, the coupling raised the formation energy by 0.01 eV per atom in our DFT code, but by 0.06 and 0.03 in VASP.", "The hull is built from a list of measured and predicted phases of these elements, in the same method. Most of those were relaxed by a learned potential and then loosely by DFT, which in a few left the potential's cell as it was.", "In our tests the cohesive energies of Th to Cm missed by up to 1 eV per atom.", "A label such as Li1 counts that element's sites, in the structure's order.", "The formation energy is relative to bcc Li, fcc Th and trigonal Te.", "Our list of phases has no other structure of this formula, so none was compared.", "Thorium has no stable isotope, so this crystal is radioactive.", "The gap in r²SCAN+rVV10 is typically 20 to 30% too narrow, by our tests.", "With spin–orbit coupling a gap in r²SCAN+rVV10 is usually too narrow, so it needn't be nearer the real one than the gap without."], "structure": {"cell": {"a": 7.617, "b": 13.203, "c": 7.439, "beta": 109.97}, "sites": [["Li", "2a", 0, 0, 0], ["Li", "2d", 0, 0.5, 0.5], ["Li", "4g", 0, 0.3274, 0], ["Th", "4h", 0, 0.1661, 0.5], ["Te", "4i", 0.2534, 0, 0.7603], ["Te", "8j", 0.2507, 0.3341, 0.7562]], "relaxed_in": "r²SCAN+rVV10", "before_relaxation": {"source": "a calculated one, made by putting other elements into a structure from the Materials Project or the Crystallography Open Database and relaxing it with the learned potential PET-OMat", "space_group": "C2/m", "cell": {"a": 7.65, "b": 13.296, "c": 7.485, "beta": 109.79}, "sites": [["Li", "2a", 0, 0, 0], ["Li", "2d", 0, 0.5, 0.5], ["Li", "4g", 0, 0.3234, 0], ["Th", "4h", 0, 0.1654, 0.5], ["Te", "4i", 0.2528, 0, 0.7599], ["Te", "8j", 0.2492, 0.3337, 0.7547]]}}, "values": {"formation_energy_eV_per_atom": -1.289, "energy_above_hull_meV_per_atom": 12, "cohesive_energy_eV_per_atom": 4.14, "band_gap_eV": 1.64, "gap_is_direct": true, "least_direct_gap_eV": 1.64, "density_g_per_cm3": 5.94, "volume_Å3_per_atom": 29.3, "magnetic_order": "none", "formation_energy_with_spin_orbit_eV_per_atom": -1.286, "band_gap_with_spin_orbit_eV": 1.5, "least_direct_gap_with_spin_orbit_eV": 1.58, "dimensions_of_bonding": 3, "is_polar": false, "nearest_neighbours_Å": {"Li–Te": 3.02, "Th–Te": 3.12}, "neighbours": {"Li1": "6 Te (2 at 3.04 and 4 at 3.06 Å) [LiTe₆ octahedron]", "Li2": "6 Te (4 at 3.10 and 2 at 3.12 Å) [LiTe₆ octahedron]", "Li3": "6 Te (2 at 3.02, 2 at 3.05 and 2 at 3.10 Å) [LiTe₆ octahedron, angles 85 to 93°]", "Th": "6 Te at 3.12 Å [ThTe₆ octahedron]", "Te1": "4 Li (1 at 3.04, 2 at 3.10 and 1 at 3.12 Å) and 2 Th at 3.12 Å", "Te2": "4 Li at 3.02 to 3.10 Å and 2 Th at 3.12 Å"}, "lowest_mixture_of_other_formulas": [{"formula": "Li2Te", "space_group": "Fm-3m", "share_of_atoms": 0.5, "formation_energy_eV_per_atom": -1.178, "structure_is_from": "the Materials Project"}, {"formula": "ThTe2", "space_group": "Pnma", "share_of_atoms": 0.5, "formation_energy_eV_per_atom": -1.425, "structure_is_by_analogy": true}], "energy_above_that_mixture_meV_per_atom": 12}, "notes_on_the_results": {"notes": ["Through their 6 Te, Li1 and Li3 each share edges with 8 Li and 4 Th, and corners with 2 Li (Li–Te–Li 178 to 179°) and 4 Th. Through its 6 Te, Li2 shares edges with 6 Li and 6 Th, and corners with 6 Li (Li–Te–Li 178 to 179°). Through its 6 Te, Th shares edges with 9 Li and 3 Th, and corners with 6 Li.", "No moments survive from a start with parallel spins.", "The band gap is direct, at the zone-boundary point k = (0, 1, 0). Here k is in the reciprocal axes of the conventional cell."], "on_the_method": {"known_error": "On compounds with a large volume per atom in our tests, it missed measured formation enthalpies by 0.06 eV per atom and volumes by 1.7% on average. Its competing phases and elements may have used any of our builds. Put on one zero, their energies agreed within 0.13 meV per atom in nine of ten, but about one magnetic run in fifty ended in another state."}}, "run_times": {"relaxation_and_ground_state": ["The learned potential PET-MAD, first guess at the structure, which DFT may not use (12 atoms): 14 s on 4 vCPUs (AMD EPYC).", "Our DFT code, r²SCAN+rVV10 single point, 2 runs (12 atoms, 3×3×3 k-mesh): 8 s and 13 s (spin-polarised) on 4 vCPUs.", "Our DFT code, r²SCAN+rVV10 single point (12 atoms, 5×5×5 k-mesh): 5 s on 16 vCPUs (AMD EPYC).", "Our DFT code, r²SCAN+rVV10 relaxation (12 atoms, 3×3×3 k-mesh, 5 steps): 5 s on 16 vCPUs (AMD EPYC).", "Our DFT code, r²SCAN+rVV10 single point with band energies, 2 runs (12 atoms, 3×3×3 k-mesh): 7 s (bands at 78 k-points) and 9 s (bands at 32 k-points) on 16 vCPUs.", "Our DFT code, r²SCAN+rVV10+SOC single point with band energies, 2 runs (12 atoms, 3×3×3 k-mesh): 14 s (with a search for the band edges over many further k-points) and 15 s (bands at 10 k-points) on 16 vCPUs (Intel Xeon).", "Together these used 17 vCPU-minutes."]}}